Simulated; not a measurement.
{"formula": "AgScP2Se6", "space_group": "P-31c", "property": "point defect", "of": {"defect": "Cl on Se's site"}, "method": {"name": "HSE06 supercell at one k-point, with the atoms held where r²SCAN+rVV10 left them after a search in PBEsol, and corrected for its size", "program": "VASP 6.6.1, with our DFT code for the band gap and the permittivities, and pydefect 0.10.1 for the correction", "known_error": "Twenty donors' levels were 0.13 eV from measured ones on average, but the eight deeper than 0.1 eV were 0.3 off and the worst 1.2."}, "notes": ["Charges from +1 to −1 were calculated, in a supercell of 60 atoms whose images lie 11.2 Å apart. There, at one mean-value k-point, away from Γ, VASP relaxed eleven defect structures with PBEsol, and then, with r²SCAN+rVV10, the best at each charge that the defect held. A relaxation stops, often at its first step in the second functional, once it is predicted to gain under 4 meV more in the first or 8 meV in the second, and that gain is counted. One that runs out of steps may have up to 50 meV left. The size correction (after Kumagai and Oba) uses a static permittivity of 6.2 to 14.7 by axis.", "Only the nearest neighbours are listed, so longer bonds may be left out.", "The remaining notes are on the crystal's structure and ground state.", "r²SCAN+rVV10 puts Cu's and Ag's filled d levels too high, so such a compound's gap is typically 0.6 to 1.1 eV too narrow, and can close."], "caution": "Some of these results are doubtful; see the notes after them.", "structure": {"cell": {"a": 6.465, "c": 13.42}, "sites": [["Ag", "2c", "1/3", "2/3", 0.25], ["Sc", "2a", 0, 0, 0.25], ["P", "4f", "1/3", "2/3", 0.6668], ["Se", "12i", 0.0212, 0.3308, 0.6194]], "relaxed_in": "r²SCAN+rVV10", "starting_structure": "a calculated one from the Materials Project"}, "values": {"host_band_gap_eV": 2.39, "stable_charges": [1, 0, -1], "transition_levels": [{"charges": "+1/0", "above_valence_band_eV": 0.97, "below_conduction_band_eV": 1.42}, {"charges": "0/-1", "above_valence_band_eV": 0.97, "below_conduction_band_eV": 1.41}]}, "ground_state": {"method": "r²SCAN+rVV10", "program": "our DFT code", "energy_above_hull_meV_per_atom": 0, "magnetic_order": "none"}, "notes_on_the_results": {"notes": ["VASP then ran HSE06 on three of the defect's structures and on the perfect cell, with the atoms held. Those are the states that were stable in r²SCAN or might become so, and the hybrid hasn't tested any other charge. The valence-band top is the perfect cell's highest level, moved by r²SCAN's step from its k-point to the true top, and the gap of 2.4 eV is HSE06's by our DFT code.", "As the Fermi level rises through the gap, the defect's charge goes from +1 to 0, then −1. (+1/0) lies 0.97 eV above the valence-band top and 1.42 eV below the conduction-band bottom. (0/−1) lies 0.97 eV above the valence-band top and 1.41 eV below the conduction-band bottom.", "Counting from the valence-band top, the study from r²SCAN+rVV10's energies, in the same gap, has (+1/0) at 0.83 eV; (0/−1) at 1.04 eV.", "At a charge of +1, it has 1 P at 2.19 Å, where Se had 1 P at 2.19 Å. At a charge of 0, with one unpaired electron and 61% of the atoms' spin on one P, one Se and one Cl, it has 1 Sc at 2.38 Å and 1 P at 2.81 Å, where Se had 1 P at 2.19 Å, and lies 0.4 Å off the site. At a charge of −1, it has 1 Sc at 2.33 Å, where Se had 1 P at 2.19 Å (of which 1 P is now 2.92 Å away), and lies 0.8 Å off the site.", "The charge 0 is stable by only 0.01 eV, which is within this method's error, so it may not be stable at all."]}, "run_times": {"this_property": ["Our DFT code, r²SCAN single point, 2 runs (20 atoms): 22 s (32 k-points) and 36 s (108 k-points) on 4 vCPUs (AMD EPYC).", "Our DFT code, r²SCAN single point with band energies, 3 runs (20 atoms, 32 k-points): from 12 s (bands at 40 k-points) to 18 s (bands at 45 k-points) on 16 vCPUs (AMD EPYC), summing to 43 s.", "Our DFT code, r²SCAN single point with band energies (20 atoms, 48 k-points, bands at 4 k-points): 37 s on 4 vCPUs (AMD EPYC).", "Our DFT code, HSE06 single point with band energies (20 atoms, 32 k-points, bands at 3 k-points): 3.2 min on 16 vCPUs (AMD EPYC).", "Our DFT code, r²SCAN DFPT Γ-point phonons, permittivity and Born charges with their ground state (20 atoms, 48 k-points, further k-points of its own for the field's response): 2.1 min on 16 vCPUs (AMD EPYC).", "pydefect, finite-size charge corrections, 12 runs: 2 to 3 s each on 4 vCPUs, summing to 31 s.", "Its runs, timed or not, include those on the perfect crystal, and the semilocal search for the defect's structures."]}}